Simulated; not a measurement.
{"formula": "C9H21AuBr5P", "space_group": "Cc", "property": "spin–orbit splittings at the band edges", "method": {"name": "r²SCAN with spin–orbit coupling", "program": "dft", "known_error": "In our tests on 11 semiconductors with no atom heavier than tellurium, r²SCAN's split-off energies were typically 5% under the measured ones (in Carrier and Wei, arXiv:cond-mat/0403409), while its gaps are usually too narrow, and its spin splittings have had only one test against measurement (Sakano et al., arXiv:1205.3005)."}, "notes": ["The bands, and so the gap, were made self-consistent with spin–orbit coupling, with no atom moved.", "Coordinates of k are in the reciprocal axes of the conventional cell."], "caution": "The crystal's structure or ground state is in some doubt; see the notes after the results.", "values": {"r²SCAN_gap_without_the_coupling_eV": 1.94, "r²SCAN_gap_with_the_coupling_eV": 1.88, "valence_top_at": "near k = (0.04, 0.04, 0.04)", "conduction_bottom_at": "near k = (0.25, 0.92, −0.08)", "valence_spin_splitting_meV": 6, "valence_spin_splitting_coefficient_α_eV_Å": 0.08, "conduction_spin_splitting_meV": 1, "conduction_spin_splitting_coefficient_α_eV_Å": "under 0.05"}, "structure": {"cell": {"a": 8.416, "b": 14.911, "c": 13.922, "beta": 95.46}, "sites": [["Au", "4a", 0.0059, 0.147, 0.0001], ["C", "4a", 0.0056, 0.3405, 0.8601], ["C", "4a", 0.0396, 0.1633, 0.7536], ["C", "4a", 0.1478, 0.2379, 0.4044], ["C", "4a", 0.1731, 0.3796, 0.3086], ["C", "4a", 0.1859, 0.3552, 0.8678], ["C", "4a", 0.2204, 0.1511, 0.7704], ["C", "4a", 0.2342, 0.2841, 0.3264], ["C", "4a", 0.4167, 0.1029, 0.2807], ["C", "4a", 0.4914, 0.2965, 0.1538], ["P", "4a", 0.4515, 0.2784, 0.3517], ["H", "4a", 0.0542, 0.2663, 0.6433], ["H", "4a", 0.0221, 0.2301, 0.3779], ["H", "4a", 0.0441, 0.3767, 0.2904], ["H", "4a", 0.1543, 0.2784, 0.47], ["H", "4a", 0.1957, 0.5795, 0.8734], ["H", "4a", 0.1953, 0.1715, 0.4236], ["H", "4a", 0.2122, 0.2459, 0.2589], ["H", "4a", 0.2107, 0.5764, 0.3927], ["H", "4a", 0.2498, 0.3103, 0.9201], ["H", "4a", 0.225, 0.4127, 0.2491], ["H", "4a", 0.2341, 0.3477, 0.7982], ["H", "4a", 0.255, 0.0998, 0.7201], ["H", "4a", 0.2596, 0.1287, 0.8434], ["H", "4a", 0.2831, 0.2126, 0.7553], ["H", "4a", 0.2885, 0.1014, 0.2865], ["H", "4a", 0.3631, 0.2854, 0.1394], ["H", "4a", 0.4637, 0.1391, 0.4286], ["H", "4a", 0.4603, 0.034, 0.2895], ["H", "4a", 0.4369, 0.1244, 0.2082], ["H", "4a", 0.4851, 0.4031, 0.2563], ["H", "4a", 0.5266, 0.3446, 0.1003], ["Br", "4a", 0.0072, 0.0649, 0.1606], ["Br", "4a", 0.0376, 0.0015, 0.9226], ["Br", "4a", 0.1749, 0.4554, 0.5852], ["Br", "4a", 0.4023, 0.0322, 0.0181], ["Br", "4a", 0.4946, 0.2143, 0.5912]], "relaxed_in": "r²SCAN+rVV10", "starting_structure": "a measured one from the Crystallography Open Database"}, "ground_state": {"method": "r²SCAN+rVV10", "program": "dft", "energy_above_hull_meV_per_atom": 33, "magnetic_order": "none"}, "notes_on_the_results": {"notes": ["Without the coupling, neither edge is a threefold level that lies clear of the other bands, so no split-off energy is given.", "Spins at the valence edge: the band's two branches lie 6.1 meV apart. The edge lies 0.042 Å⁻¹ from Γ, where time reversal makes them meet, and 1.0 meV higher than the band there. Near Γ they part by 2αk, with a linear coefficient α of 0.08 eV Å along [3 0 1], under 0.05 along [0 1 0], and next to nothing at right angles to both. The spins turn the opposite way to k as k goes round the point, in Dresselhaus's pattern. Their component along any one axis makes up at most 73% of their squared length, with each direction of k weighted by its splitting squared. Rashba's pattern makes up 13% of the spins' squared length, with the same weights.", "Spins at the conduction edge: the band's two branches lie 1.3 meV apart. The edge lies 0.191 Å⁻¹ from the zone-boundary point k = (0, 1, 0), where time reversal makes them meet, and under 1 meV lower than the band there. Near that point they have no splitting that is linear in k, or one with a coefficient under 0.05 eV Å. The fit gives about 0.017, which is too small to be resolved here.", "The remaining notes are on the crystal's structure and ground state.", "In our tests on crystals of molecules, so narrow a gap in r²SCAN+rVV10 was typically 25 to 40% narrower than HSE06's."]}, "run_times": {"this_property": ["r²SCAN single point, 2 runs (74 atoms): 7 s (12 k-points) and 36 s (48 k-points) on 16 vCPUs.", "r²SCAN single point with band energies, 2 runs (74 atoms, 12 k-points): 66 s (bands at 41 k-points) and 67 s (bands at 39 k-points) on 16 vCPUs (Intel Xeon).", "r²SCAN+SOC single point with band energies (74 atoms, 12 k-points, with a search for the band edges over many further k-points): 1.9 min on 16 vCPUs (AMD EPYC).", "Together these used 78 vCPU-minutes."]}}